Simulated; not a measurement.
{"formula": "CeAg2Si2", "space_group": "I4/mmm", "property": "a calculation that gave no result", "of": {"calculation": "a metal's optical spectrum", "settings": {"wavelength": 633, "thickness": 10, "windows": true}}, "method": {"name": "a metal's optical spectrum, for the crystal as relaxed in r²SCAN", "program": "dft"}, "notes": ["The remaining notes are on the crystal's structure and ground state.", "r²SCAN leaves the 4f electron of trivalent Ce at the Fermi level, which can make an insulator a metal. A partly filled 4f shell has several states in r²SCAN, and a calculation can end in one that is up to 0.1 eV per atom above the lowest.", "r²SCAN can give a metal moments that are too large, or that the real one lacks, and can choose the wrong order."], "caution": "The crystal's structure or ground state is in some doubt; see the notes after the results.", "structure": {"cell": {"a": 4.239, "c": 10.719}, "sites": [["Ce", "2a", 0, 0, 0], ["Ag", "4d", 0, 0.5, 0.25], ["Si", "4e", 0, 0, 0.3915]], "relaxed_in": "r²SCAN", "starting_structure": "a measured one from the Crystallography Open Database"}, "ground_state": {"method": "r²SCAN", "program": "dft", "energy_above_hull_meV_per_atom": 0, "magnetic_order": "antiferromagnetic", "kind_of_order_is_decided_in_this_method": false}, "notes_on_the_results": {"notes": ["The electrons settled in another state when the spectrum was calculated.", "The remaining notes are on the crystal's structure and ground state.", "The magnetic order is undecided, since the states that were compared may fill their orbitals differently."]}, "run_times": {"this_calculation": ["r²SCAN single point with independent-particle optics (10 atoms, 576 k-points, 80 empty bands, spin-polarised): 62 min on 16 vCPUs (Intel Xeon)."]}}